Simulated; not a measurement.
{"fragment": "SiH4", "formula": "SiH4", "face": "PtSi(011)", "about": "Part of a network of reactions for the thermal atomic layer deposition of PtSi on itself. The slab was cut from the crystal at rev-vdW-DF2's lattice (a = 5.657, b = 3.626, c = 5.967 Å), and is 8.2 Å thick, with its lowest 50% of atoms held and Si outermost. In rev-vdW-DF2 it had the lowest surface energy of 37 endings of 9 low-index faces that aren't polar, each in its smallest cell, at chemical potentials midway between those of the film's equilibria with its two neighbouring solids. In rev-vdW-DF2's tests of this slab with Cl, CO and an adatom, a finer k-mesh than the energies' moved an energy of adsorption by up to 0.02 eV (1.4%), and more held layers by 0.11 eV (9.7%), where the percentages are of those energies' mean size.", "method": "Plane-wave PAW DFT. rev-vdW-DF2 made the structures and vibrations, from starts that learned potentials proposed, and r²SCAN+rVV10, optB88-vdW and RPBE are single points on those structures. optB88-vdW is close kin to rev-vdW-DF2, so their agreement shows little, and RPBE has no dispersion, so it binds large fragments too weakly. A star marks what is adsorbed. Each fragment is alone in its cell on a clean face, where a film that grows is crowded and rough. Energies are electronic, with no zero-point energy unless they say so. The slab is Pt48Si48, with its lowest 48 atoms held, in a cell of 1.58 nm² by 25 Å, with a dipole correction. Its k-mesh is 2×2 shifted for structures and 2×2 shifted for energies, which are extrapolated from a Gaussian smearing of 0.2 eV. Each energy had a search for lower electronic states. rev-vdW-DF2's also tested for a magnet, and the other methods have spin only where it found one. Free molecules and solids were relaxed in rev-vdW-DF2 too, in cells and meshes of their own, and each method has one cutoff for them and the slab. Atoms count as bonded within 1.22 times the sum of their covalent radii plus 0.1 Å, and hollows of different stacking aren't told apart. Wavenumbers are with the slab held still, so by the reduced mass the stretch of a bond to one of its atoms is too low, by up to about half where that atom is much the lighter.", "search": "The learned potential PET-MAD relaxed 32 starts, which were made by bringing the free molecule down onto the face, so a form that lies behind a barrier isn't among them. It then tried 16 changes to the lowest. Another learned potential relaxed 96 more starts. DFT relaxed 5 of the proposed structures.", "known_errors": ["Against 9 binding energies of H, O and small molecules on Ru, Rh and Ir, derived from measurements, the mean absolute error was 0.33 eV (29% of the mean size) in rev-vdW-DF2, 0.49 (43%) in r²SCAN+rVV10, 0.33 (29%) in optB88-vdW and 0.29 (25%) in RPBE. In rev-vdW-DF2, all of them were too strong. RPBE's error is mostly that of NH₃ and two alkanes, which it binds too weakly or not at all. In rev-vdW-DF2, 7 differences between them of over 0.2 eV (0.61 on average) were 25% off, and 100% had the right sign. So rev-vdW-DF2 missed our pass mark (0.2 eV and 25%, with differences under 50% off and 85% right in sign). Trends between faces are barely tested. No measured case had a halogen, a precursor or a large ligand, or was on Mo or a compound.", "A random 75 early fragments were searched again, about three times as hard and from another seed. In rev-vdW-DF2 that found a state over 0.1 eV lower (3% of a mean formation energy) in 6 of them, by at most 0.8 eV. The larger ones among them had had about 50 to 65 starts on PET-MAD, where later ones have 112."], "adsorption_energy_eV": {"reaction": "SiH4(g) → SiH4*", "rev-vdW-DF2": -0.22, "r²SCAN+rVV10": -0.24, "optB88-vdW": -0.28, "RPBE": 0.13, "range": "0.41 eV, 189% of their mean size (0.06 eV without RPBE)", "signs": "differ, but only by RPBE's"}, "desorption": {"about": "Whole, by detailed balance with an ideal gas, assuming that every collision sticks with no barrier, on 15 sites a nm². It may react sooner. The adsorbate's atoms vibrate harmonically on a rigid slab, with imaginary modes and those under 50 cm⁻¹ raised to that, which understates the entropy of what is loosely bound.", "°C": [200, 300, 400], "rev-vdW-DF2_zero_point_change_on_adsorbing_eV": 0.03, "free_energy_of_adsorption_at_10_Pa_eV": {"rev-vdW-DF2": [0.71, 0.89, 1.07], "r²SCAN+rVV10": [0.7, 0.87, 1.05], "optB88-vdW": [0.65, 0.83, 1.01]}, "log10_rate_constant_per_s": {"rev-vdW-DF2": [11.7, 12.0, 12.1], "r²SCAN+rVV10": [11.6, 11.8, 11.9], "optB88-vdW": [11.1, 11.4, 11.6], "range": [0.6, 0.6, 0.5]}, "unbound_at_this_structure_or_too_weakly_bound_for_a_rate_in": ["RPBE"]}, "in_rev-vdW-DF2": {"bonded": "no bond to the slab", "bonds_to_the_slab_Å": "none, and the nearest contact is 3.25 Å", "own_bonds_Å": {"Si1–H2": 1.49, "Si1–H3": 1.49, "Si1–H4": 1.49, "Si1–H5": 1.49}, "bader_charge_e": -0.02, "bader_charges_e": {"Si1": 2.61, "H2": -0.66, "H3": -0.66, "H4": -0.66, "H5": -0.66}, "work_function_eV": {"clean": 5.07, "with_it": 5.04}, "largest_move_of_a_slab_atom_Å": 0.01, "wavenumbers_cm-1": "41 49 62 108 128 137 869 876 883 937 938 2152 2161 2166 2173", "structure_Å": "Si1 0.00 0.00 2.93; H2 1.17 -0.91 2.71; H3 -1.21 -0.58 2.30; H4 0.29 1.33 2.32; H5 -0.23 0.16 4.40"}, "run_times": ["a search for a fragment's poses with the learned potential PET-MAD (101 atoms): 230 s on 16 vCPUs (Intel Xeon).", "relaxations with a learned potential, and not DFT (101 atoms): 13 s on one shared H100.", "rev-vdW-DF2 relaxation of a slab, 6 runs (96 to 101 atoms): 43 to 592 s each on 16 vCPUs (AMD EPYC).", "rev-vdW-DF2 single point on a slab, with a search for lower electronic states, 3 runs (96 to 101 atoms): 25 to 537 s each on 16 vCPUs (AMD EPYC, Intel Xeon).", "r²SCAN+rVV10 single point on a slab, with a search for lower electronic states, 2 runs (96 to 101 atoms): 137 to 178 s each on 16 vCPUs (AMD EPYC).", "optB88-vdW single point on a slab, with a search for lower electronic states, 2 runs (96 to 101 atoms): 35 to 42 s each on 16 vCPUs (AMD EPYC).", "RPBE single point on a slab, with a search for lower electronic states, 2 runs (96 to 101 atoms): 25 to 72 s each on 16 vCPUs (AMD EPYC, Intel Xeon).", "rev-vdW-DF2 force constants of an adsorbate by finite differences in the DFT code (101 atoms): 1,194 s on 16 vCPUs (Intel Xeon)."]}